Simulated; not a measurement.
{"formula": "Ba2MgB2S6", "space_group": "C2/m", "property": "Bader charges", "method": {"name": "r²SCAN, with Bader's analysis of the density", "program": "our DFT code", "known_error": "In our tests on over 100 crystals, our DFT code's and VASP's mean charges of an element differed by 0.01 e in the median, and by about 0.3 e at most, in perchlorates, where our DFT code's match a calculation with all the electrons."}, "notes": ["A Bader charge is not an oxidation state: in a salt it's usually smaller, and in an alloy it also counts how the atoms share the space.", "Our own script averages the atoms' charges, and gives any maximum of the density on a bond between two like atoms of a non-metal or metalloid to those atoms.", "The remaining notes are on the crystal's structure and ground state.", "The gap in r²SCAN is typically 20 to 30% too narrow, by our tests."], "values": {"mean_charges_e": {"Ba": 1.53, "Mg": 1.71, "B": 1.77, "S": -1.39}, "mean_basin_volumes_Å3": {"Ba": 26.4, "Mg": 6.0, "B": 4.4, "S": 30.3}}, "structure": {"cell": {"a": 11.452, "b": 6.45, "c": 7.671, "beta": 118.28}, "sites": [["Ba", "4i", 0.2078, 0, 0.7048], ["Mg", "2a", 0, 0, 0], ["B", "4i", 0.4462, 0, 0.2342], ["S", "4i", 0.272, 0, 0.1652], ["S", "8j", 0.0383, 0.2572, 0.2775]], "relaxed_in": "r²SCAN", "starting_structure": "a calculated one from the Alexandria database"}, "ground_state": {"method": "r²SCAN", "program": "our DFT code", "energy_above_hull_meV_per_atom": 38, "magnetic_order": "none"}, "run_times": {"this_property": ["Our DFT code, r²SCAN single point with Bader charges (11 atoms, 180 k-points): 22 s on 4 vCPUs (AMD EPYC)."]}}